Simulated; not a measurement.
{"series": "Responses to fields and strains: AlN with 8 Zn on cation sites and 8 X on cation sites, in a cell of 48 formula units, as a film at -3% strain", "what_changes": "the element X", "about": "These values are gathered from the members' own records, and the series may have further members that aren't given here. A pair of members is compared in the methods that have both. The methods disagree on it if two put it in opposite orders, each by more than any stated margin, and it's otherwise too close to tell if one is within that margin. Signs are counted likewise. A percentage is null where the mean size is within the margin. Agreement between methods doesn't show that they're right.", "quantities": [{"quantity": "the wurtzite phase's static permittivity along c", "methods_and_checks": ["DFT, for one domain at 0 K, from structures that the learned potential PET-MAD proposed. Each functional has its own relaxations. Against measurements, the static permittivity of stress-free cells in r²SCAN+rVV10 had errors of −35 to +15% (9 values) in AlN and its alloys."], "members": [{"member": "Ti", "r²SCAN+rVV10": 11.13, "r²SCAN": 11.2, "PBEsol": 11.97, "LDA": 11.7}, {"member": "Zr", "r²SCAN+rVV10": 12.62, "r²SCAN": 12.68, "PBEsol": 13.56, "LDA": 13.28}, {"member": "Hf", "r²SCAN+rVV10": 11.52, "r²SCAN": 11.5, "PBEsol": 12.26, "LDA": 12.1}, {"member": "Si", "r²SCAN+rVV10": 9.26, "r²SCAN": 9.32, "PBEsol": 9.88, "LDA": 9.6}], "agreement": {"margin": 0.05, "all methods": {"on_each_member's_sign": {"agree": 4, "disagree": 0}, "on_each_pair's_order": {"agree": 6, "disagree": 0}}, "r²SCAN against r²SCAN+rVV10": {"on_each_member's_sign": {"agree": 4, "disagree": 0}, "on_each_pair's_order": {"agree": 6, "disagree": 0}, "mean_difference": 0.0425, "mean_absolute_difference_as_percent_of_the_mean_size": 0.5, "mean_absolute_difference_in_changes_between_members_as_percent_of_their_mean_size": 2.6}, "PBEsol against r²SCAN+rVV10": {"on_each_member's_sign": {"agree": 4, "disagree": 0}, "on_each_pair's_order": {"agree": 6, "disagree": 0}, "mean_difference": 0.785, "mean_absolute_difference_as_percent_of_the_mean_size": 7.1, "mean_absolute_difference_in_changes_between_members_as_percent_of_their_mean_size": 10.1}, "LDA against r²SCAN+rVV10": {"on_each_member's_sign": {"agree": 4, "disagree": 0}, "on_each_pair's_order": {"agree": 6, "disagree": 0}, "mean_difference": 0.537, "mean_absolute_difference_as_percent_of_the_mean_size": 4.8, "mean_absolute_difference_in_changes_between_members_as_percent_of_their_mean_size": 9.3}}}, {"quantity": "the wurtzite phase's e33, in C/m²", "methods_and_checks": ["DFT, for one domain at 0 K, from structures that the learned potential PET-MAD proposed. Each functional has its own relaxations. Against measurements, the constants e of stress-free cells in r²SCAN+rVV10 had errors of −13 to +24% (14 values) in AlN and its alloys."], "members": [{"member": "Ti", "r²SCAN+rVV10": 0.88, "r²SCAN": 0.82, "PBEsol": 0.92, "LDA": 1.0}, {"member": "Zr", "r²SCAN+rVV10": 1.4, "r²SCAN": 1.34, "PBEsol": 1.5, "LDA": 1.55}, {"member": "Hf", "r²SCAN+rVV10": 1.4, "r²SCAN": 1.3, "PBEsol": 1.45, "LDA": 1.58}, {"member": "Si", "r²SCAN+rVV10": 0.75, "r²SCAN": 0.7, "PBEsol": 0.8, "LDA": 0.87}], "agreement": {"margin": 0.015, "all methods": {"on_each_member's_sign": {"agree": 4, "disagree": 0}, "on_each_pair's_order": {"agree": 5, "disagree": 1}}, "r²SCAN against r²SCAN+rVV10": {"on_each_member's_sign": {"agree": 4, "disagree": 0}, "on_each_pair's_order": {"agree": 5, "disagree": 0, "too_close_to_tell": 1}, "mean_difference": -0.0675, "mean_absolute_difference_as_percent_of_the_mean_size": 6.1, "mean_absolute_difference_in_changes_between_members_as_percent_of_their_mean_size": 6.1}, "PBEsol against r²SCAN+rVV10": {"on_each_member's_sign": {"agree": 4, "disagree": 0}, "on_each_pair's_order": {"agree": 5, "disagree": 0, "too_close_to_tell": 1}, "mean_difference": 0.06, "mean_absolute_difference_as_percent_of_the_mean_size": 5.4, "mean_absolute_difference_in_changes_between_members_as_percent_of_their_mean_size": 7.3}, "LDA against r²SCAN+rVV10": {"on_each_member's_sign": {"agree": 4, "disagree": 0}, "on_each_pair's_order": {"agree": 5, "disagree": 0, "too_close_to_tell": 1}, "mean_difference": 0.143, "mean_absolute_difference_as_percent_of_the_mean_size": 12.9, "mean_absolute_difference_in_changes_between_members_as_percent_of_their_mean_size": 8.5}}}, {"quantity": "the wurtzite phase's d33 with its plane clamped, in pm/V", "methods_and_checks": ["DFT, for one domain at 0 K, from structures that the learned potential PET-MAD proposed. Each functional has its own relaxations. Against measurements, the constants d of stress-free cells in r²SCAN+rVV10 had errors of −22 to +28% (9 values) in AlN and its alloys."], "members": [{"member": "Ti", "r²SCAN+rVV10": 2.29, "r²SCAN": 2.14, "PBEsol": 2.58, "LDA": 2.66}, {"member": "Zr", "r²SCAN+rVV10": 4.11, "r²SCAN": 4.0, "PBEsol": 4.76, "LDA": 4.65}, {"member": "Hf", "r²SCAN+rVV10": 4.14, "r²SCAN": 3.85, "PBEsol": 4.61, "LDA": 4.79}, {"member": "Si", "r²SCAN+rVV10": 1.6, "r²SCAN": 1.5, "PBEsol": 1.83, "LDA": 1.86}], "agreement": {"margin": 0.05, "all methods": {"on_each_member's_sign": {"agree": 4, "disagree": 0}, "on_each_pair's_order": {"agree": 5, "disagree": 1}}, "r²SCAN against r²SCAN+rVV10": {"on_each_member's_sign": {"agree": 4, "disagree": 0}, "on_each_pair's_order": {"agree": 5, "disagree": 0, "too_close_to_tell": 1}, "mean_difference": -0.162, "mean_absolute_difference_as_percent_of_the_mean_size": 5.4, "mean_absolute_difference_in_changes_between_members_as_percent_of_their_mean_size": 6.5}, "PBEsol against r²SCAN+rVV10": {"on_each_member's_sign": {"agree": 4, "disagree": 0}, "on_each_pair's_order": {"agree": 5, "disagree": 0, "too_close_to_tell": 1}, "mean_difference": 0.41, "mean_absolute_difference_as_percent_of_the_mean_size": 13.5, "mean_absolute_difference_in_changes_between_members_as_percent_of_their_mean_size": 15.3}, "LDA against r²SCAN+rVV10": {"on_each_member's_sign": {"agree": 4, "disagree": 0}, "on_each_pair's_order": {"agree": 5, "disagree": 0, "too_close_to_tell": 1}, "mean_difference": 0.455, "mean_absolute_difference_as_percent_of_the_mean_size": 15.0, "mean_absolute_difference_in_changes_between_members_as_percent_of_their_mean_size": 14.2}}}, {"quantity": "the wurtzite phase's thickness coupling kt², in %", "methods_and_checks": ["DFT, for one domain at 0 K, from structures that the learned potential PET-MAD proposed. Each functional has its own relaxations. Against measurements, the coupling of stress-free cells in r²SCAN+rVV10 had errors of −4 to +94% (7 values) in AlN and its alloys."], "members": [{"member": "Ti", "r²SCAN+rVV10": 2.0, "r²SCAN": 1.7, "PBEsol": 2.2, "LDA": 2.5}, {"member": "Zr", "r²SCAN+rVV10": 4.9, "r²SCAN": 4.6, "PBEsol": 5.6, "LDA": 5.8}, {"member": "Hf", "r²SCAN+rVV10": 5.4, "r²SCAN": 4.7, "PBEsol": 5.8, "LDA": 6.6}, {"member": "Si", "r²SCAN+rVV10": 1.4, "r²SCAN": 1.3, "PBEsol": 1.6, "LDA": 1.9}], "agreement": {"margin": 0.15, "all methods": {"on_each_member's_sign": {"agree": 4, "disagree": 0}, "on_each_pair's_order": {"agree": 5, "disagree": 0, "too_close_to_tell": 1}}, "r²SCAN against r²SCAN+rVV10": {"on_each_member's_sign": {"agree": 4, "disagree": 0}, "on_each_pair's_order": {"agree": 5, "disagree": 0, "too_close_to_tell": 1}, "mean_difference": -0.35, "mean_absolute_difference_as_percent_of_the_mean_size": 10.2, "mean_absolute_difference_in_changes_between_members_as_percent_of_their_mean_size": 12.1}, "PBEsol against r²SCAN+rVV10": {"on_each_member's_sign": {"agree": 4, "disagree": 0}, "on_each_pair's_order": {"agree": 6, "disagree": 0}, "mean_difference": 0.375, "mean_absolute_difference_as_percent_of_the_mean_size": 10.9, "mean_absolute_difference_in_changes_between_members_as_percent_of_their_mean_size": 11.4}, "LDA against r²SCAN+rVV10": {"on_each_member's_sign": {"agree": 4, "disagree": 0}, "on_each_pair's_order": {"agree": 6, "disagree": 0}, "mean_difference": 0.775, "mean_absolute_difference_as_percent_of_the_mean_size": 22.6, "mean_absolute_difference_in_changes_between_members_as_percent_of_their_mean_size": 16.8}}}, {"quantity": "the wurtzite phase's C33, in GPa", "methods_and_checks": ["DFT, for one domain at 0 K, from structures that the learned potential PET-MAD proposed. Each functional has its own relaxations. Against measurements, the stiffness of stress-free cells in r²SCAN+rVV10 had errors of −16 to +14% (19 values) in AlN and its alloys."], "members": [{"member": "Ti", "r²SCAN+rVV10": 383.0, "r²SCAN": 381.0, "PBEsol": 359.0, "LDA": 377.0}, {"member": "Zr", "r²SCAN+rVV10": 340.0, "r²SCAN": 336.0, "PBEsol": 315.0, "LDA": 334.0}, {"member": "Hf", "r²SCAN+rVV10": 337.0, "r²SCAN": 336.0, "PBEsol": 314.0, "LDA": 329.0}, {"member": "Si", "r²SCAN+rVV10": 468.0, "r²SCAN": 464.0, "PBEsol": 440.0, "LDA": 465.0}], "agreement": {"margin": 1.5, "all methods": {"on_each_member's_sign": {"agree": 4, "disagree": 0}, "on_each_pair's_order": {"agree": 5, "disagree": 0, "too_close_to_tell": 1}}, "r²SCAN against r²SCAN+rVV10": {"on_each_member's_sign": {"agree": 4, "disagree": 0}, "on_each_pair's_order": {"agree": 5, "disagree": 0, "too_close_to_tell": 1}, "mean_difference": -2.75, "mean_absolute_difference_as_percent_of_the_mean_size": 0.7, "mean_absolute_difference_in_changes_between_members_as_percent_of_their_mean_size": 2.5}, "PBEsol against r²SCAN+rVV10": {"on_each_member's_sign": {"agree": 4, "disagree": 0}, "on_each_pair's_order": {"agree": 5, "disagree": 0, "too_close_to_tell": 1}, "mean_difference": -25.0, "mean_absolute_difference_as_percent_of_the_mean_size": 6.5, "mean_absolute_difference_in_changes_between_members_as_percent_of_their_mean_size": 3.7}, "LDA against r²SCAN+rVV10": {"on_each_member's_sign": {"agree": 4, "disagree": 0}, "on_each_pair's_order": {"agree": 6, "disagree": 0}, "mean_difference": -5.75, "mean_absolute_difference_as_percent_of_the_mean_size": 1.5, "mean_absolute_difference_in_changes_between_members_as_percent_of_their_mean_size": 3.4}}}]}